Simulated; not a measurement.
{"formula": "Hf3GeO8", "space_group": "I-42m", "property": "core-level binding energy in X-ray photoemission", "of": {"line": "O 1s"}, "method": {"name": "HSE06 without the valence electrons' spin–orbit coupling, with a core electron taken out of one atom in a supercell of 96 atoms, and the valence electrons relaxed (ΔSCF)", "program": "dft", "known_error": "In our tests without moments, this calculation in HSE06 missed 25 measured lines of B to Ti by 0.45 eV on average, mostly on the low side."}, "notes": ["The hole leaves the supercell charged. The DFT code adds 0.45 eV for its periodic images, with the electrons' permittivity of 4.3 to 4.6 that it gives in r²SCAN.", "Counted from the valence band's top, an energy tells as much of that top as of the atom's charge, and a spectrum that is counted from the Fermi level would lie higher.", "The sites of O are numbered as the structure lists them, and a value without a site is the mean over its atoms.", "The energies are the calculation's own, with no measured line to set their scale. In the supercell, the DFT code's search for a lower state of the electrons was off. Satellites, vibrations and surfaces are left out.", "The remaining notes are on the crystal's structure and ground state.", "The gap in r²SCAN is typically 20 to 30% too narrow, by our tests."], "values": {"binding_energy_from_the_valence_band_top_eV": 526.8, "binding_energy_from_the_valence_band_top_by_site_eV": {"O1": 526.52, "O2": 527.08}, "counted_from": "the valence band's top"}, "structure": {"cell": {"a": 4.984, "c": 10.442}, "sites": [["Hf", "2a", 0, 0, 0], ["Hf", "4d", 0, 0.5, 0.25], ["Ge", "2b", 0, 0, 0.5], ["O", "8i", 0.1966, 0.1966, 0.1599], ["O", "8i", 0.2148, 0.2148, 0.4113]], "relaxed_in": "r²SCAN", "starting_structure": "a calculated one from the Materials Project"}, "ground_state": {"method": "r²SCAN", "program": "dft", "energy_above_hull_meV_per_atom": 12, "magnetic_order": "none"}, "notes_on_the_results": {"notes": ["The same calculation in plain r²SCAN gives a mean of 528.22 eV. Part of that difference is the core's own, and alike in all of the element's crystals."]}, "run_times": {"this_property": ["HSE06 single point (12 atoms, 72 k-points): 21 s on 16 vCPUs (AMD EPYC).", "r²SCAN DFPT permittivity and Born charges with their ground state (12 atoms, 75 k-points, further k-points of its own for the field's response): 18 s on 4 vCPUs (AMD EPYC).", "pydefect, image-charge correction: 1 s on 4 vCPUs (Intel Xeon).", "HSE06 ΔSCF core-level binding energy from a ground state and a spin-polarised core-hole run, 2 runs (96 atoms, 9 k-points): 51 to 59 min each on 32 vCPUs (AMD EPYC).", "r²SCAN single point (12 atoms, 72 k-points): 9 s on 4 vCPUs (AMD EPYC).", "r²SCAN ΔSCF core-level binding energy from a ground state and a spin-polarised core-hole run, 2 runs (96 atoms, 9 k-points): 3.8 to 4.1 min each on 16 vCPUs (AMD EPYC).", "Together these used 61 vCPU-hours."]}}